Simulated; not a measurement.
{"formula": "C13H9Cu2N3O4", "space_group": "Pc", "property": "Bader charges", "method": {"name": "r²SCAN+rVV10, with Bader's analysis of the density", "program": "our DFT code", "known_error": "In our tests on over 100 crystals, our DFT code's and VASP's mean charges of an element differed by 0.01 e in the median, and by about 0.3 e at most, in perchlorates, where our DFT code's match a calculation with all the electrons."}, "notes": ["Sites are numbered by element in the order of the structure's list, and are given only where an element's atoms differ by 0.05 e or more.", "A Bader charge is not an oxidation state: in a salt it's usually smaller, and in an alloy it also counts how the atoms share the space.", "Our own script averages the atoms' charges, and gives any maximum of the density on a bond between two like atoms of a non-metal or metalloid to those atoms.", "The remaining notes are on the crystal's structure and ground state.", "r²SCAN binds monovalent Cu in oxides too weakly against divalent Cu and the metal, by about 0.1 eV for each Cu atom in our test against measurement. So it makes Cu₂O unstable against CuO and Cu, though the real one is stable.", "r²SCAN+rVV10 puts Cu's and Ag's filled d levels too high, so such a compound's gap is typically 0.6 to 1.1 eV too narrow, and can close."], "caution": "The crystal's structure or ground state is in some doubt; see the notes after the results.", "values": {"mean_charges_e": {"Cu": 0.72, "C": 0.47, "O": -1.25, "N": -1.38, "H": 0.17}, "charges_of_unlike_sites_e": {"Cu1": 0.7, "Cu2": 0.75, "C1": 0.76, "C2": 0.51, "C3": -0.01, "C4": -0.02, "C5": 0.52, "C6": 0.0, "C7": 1.71, "C8": 1.74, "C9": -0.01, "C10": -0.02, "C11": 0.52, "C12": -0.02, "C13": 0.52, "N1": -1.5, "N2": -1.32, "N3": -1.33, "H1": 0.09, "H2": 0.09, "H3": 0.09, "H4": 0.14, "H5": 0.13, "H6": 0.66, "H7": 0.12, "H8": 0.13, "H9": 0.09}, "mean_basin_volumes_Å3": {"Cu": 16.4, "C": 9.6, "O": 15.8, "N": 14.9, "H": 5.2}}, "structure": {"cell": {"a": 10.385, "b": 5.202, "c": 12.101, "beta": 106.74}, "sites": [["Cu", "2a", 0, 0.0662, 0], ["Cu", "2a", 0.3122, 0.4244, 0.1914], ["C", "2a", 0.124, 0.1694, 0.5699], ["C", "2a", 0.3196, 0.1082, 0.3823], ["C", "2a", 0.3657, 0.0842, 0.9626], ["C", "2a", 0.4682, 0.2455, 0.9514], ["C", "2a", 0.4687, 0.0103, 0.7817], ["C", "2a", 0.5184, 0.2098, 0.8575], ["C", "2a", 0.5243, 0.4473, 0.0399], ["C", "2a", 0.7934, 0.0609, 0.1426], ["C", "2a", 0.8044, 0.2894, 0.3273], ["C", "2a", 0.8532, 0.2605, 0.2323], ["C", "2a", 0.8531, 0.4871, 0.4044], ["C", "2a", 0.9544, 0.4262, 0.222], ["C", "2a", 0.9992, 0.3824, 0.8034], ["O", "2a", 0.4914, 0.4599, 0.13], ["O", "2a", 0.6103, 0.4009, 0.5141], ["O", "2a", 0.7059, 0.0847, 0.6645], ["O", "2a", 0.8281, 0.0532, 0.0517], ["N", "2a", 0.2012, 0.3283, 0.6143], ["N", "2a", 0.3717, 0.1486, 0.2938], ["N", "2a", 0.9476, 0.6522, 0.3925], ["H", "2a", 0.0771, 0.2495, 0.797], ["H", "2a", 0.2401, 0.2368, 0.3888], ["H", "2a", 0.3215, 0.1063, 0.033], ["H", "2a", 0.5086, 0.0261, 0.2099], ["H", "2a", 0.5966, 0.3314, 0.8436], ["H", "2a", 0.6526, 0.2585, 0.5821], ["H", "2a", 0.7276, 0.1631, 0.3406], ["H", "2a", 0.8141, 0.4813, 0.977], ["H", "2a", 0.9983, 0.4103, 0.1512]], "relaxed_in": "r²SCAN+rVV10", "starting_structure": "a measured one from the Crystallography Open Database"}, "ground_state": {"method": "r²SCAN+rVV10", "program": "our DFT code", "energy_above_hull_meV_per_atom": 237, "magnetic_order": "none"}, "notes_on_the_results": {"notes": ["The remaining notes are on the crystal's structure and ground state.", "Its volume ends 5% smaller than in the measured structure from which it began.", "The crystal's strongest bonds, judged by their lengths, formed layers before its relaxation, and now form a three-dimensional network."]}, "run_times": {"this_property": ["Our DFT code, r²SCAN+rVV10 single point with Bader charges (62 atoms, 60 k-points): 78 s on 16 vCPUs (AMD EPYC)."]}}